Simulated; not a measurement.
{"formula": "GaOsO4", "space_group": "I4_1md", "property": "electric field gradients and quadrupole couplings", "method": {"name": "r²SCAN", "program": "dft", "known_error": "These runs use the DFT code's usual PAW data, as the ground state did."}, "notes": ["The gradients are for atoms at rest. Vzz is the tensor's principal value of largest size. A coupling is the size of eQVzz/h, for the isotope's tabulated quadrupole moment Q (Stone, IAEA, INDC(NDS)-0833, 2021). A site's number counts its element's sites in the structure's order.", "Spin–orbit coupling is left out, which can move the gradients at and beside Os. In our tests it moved some heavy elements' by next to nothing, and Bi's in Bi₂Se₃ by over half.", "We haven't compared a gradient at Os with measurement, so the known error doesn't cover it.", "The gradients are those of the magnetic state, whose order, uneven filling of the orbitals or slight distortion can give a site a gradient or an asymmetry that the structure's symmetry forbids. Where it makes a site's atoms differ, the largest is given. An NQR line leaves out the hyperfine field of that order, which would split it.", "The gradient at Os depends on how its open d shell is filled, which spin–orbit coupling, left out here, can change. In our tests on four salts of Fe with nearly degenerate d orbitals, the splittings were mostly 1.6 to 3 times too large.", "The remaining notes are on the crystal's structure and ground state.", "The ground state's two gaps alone don't show whether spin–orbit coupling has inverted the bands.", "Without a U, r²SCAN can turn an insulating oxide or halide with moments into a metal.", "The magnetic orders were compared without spin–orbit coupling, which is strong on Os, and can change which is lowest.", "r²SCAN can give a metal moments that are too large, or that the real one lacks, and can choose the wrong order."], "caution": "Some of these results are doubtful; see the notes after them.", "values": {"sites": {"Ga": {"Vzz_1e21_V_per_m2": 3.03, "asymmetry": 0.84, "isotope": "69Ga", "quadrupole_coupling_size_MHz": 12.5, "highest_NQR_line_MHz": 6.96}, "Os": {"Vzz_1e21_V_per_m2": -9.96, "asymmetry": 0.8, "Vzz_axis": "along c", "isotope": "189Os", "quadrupole_coupling_size_MHz": 207, "highest_NQR_line_MHz": 114}, "O1": {"Vzz_1e21_V_per_m2": -8.64, "asymmetry": 0.48, "isotope": "17O", "quadrupole_coupling_size_MHz": 5.35, "highest_NQR_line_MHz": 1.54}, "O2": {"Vzz_1e21_V_per_m2": -7.51, "asymmetry": 0.72, "isotope": "17O", "quadrupole_coupling_size_MHz": 4.65, "highest_NQR_line_MHz": 1.29}}}, "structure": {"cell": {"a": 6.422, "c": 6.061}, "sites": [["Ga", "4a", 0, 0, 0], ["Os", "4a", 0, 0, 0.4896], ["O", "8b", 0, 0.1968, 0.2493], ["O", "8b", 0, 0.1942, 0.7397]], "relaxed_in": "r²SCAN", "starting_structure": "a calculated one, made by putting other elements into a structure from the Materials Project or the Crystallography Open Database and relaxing it with the learned potential PET-OMat"}, "ground_state": {"method": "r²SCAN", "program": "dft", "energy_above_hull_meV_per_atom": 4, "magnetic_order": "antiferromagnetic"}, "notes_on_the_results": {"notes": ["By Löwdin's projections in the DFT code, Os's d orbitals hold 5.69 electrons, and dxy + dx²−y² − (dxz + dyz)/2 − dz² is +0.08, with z along the axis of Vzz. These counts move charge from anions to cations, so they compare only between sites with like neighbours, and to about 0.03 electron. A positive imbalance makes Vzz more positive, but uneven p orbitals, which aren't counted, often outweigh it.", "At Ga, O1 and O2, a coarser mesh of k-points may change the gradient by up to a quarter, or by 0.04 × 10²¹ V/m² where it is small.", "Where the asymmetry is near 1, Vzz's sign and axis say little."]}, "run_times": {"this_property": ["r²SCAN single point with electric field gradients (12 atoms, 1,536 k-points, spin-polarised): 1.9 min on 4 vCPUs (Intel Xeon).", "r²SCAN single point with electric field gradients on a coarser k-mesh as a check (12 atoms, 9×9×9 k-mesh, spin-polarised): 2.0 min on 4 vCPUs (Intel Xeon).", "r²SCAN single point (12 atoms, 9×9×9 k-mesh, spin-polarised): 70 s on 16 vCPUs (Intel Xeon).", "Together these used 34 vCPU-minutes."]}}